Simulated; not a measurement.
{"formula": "TlAgS", "space_group": "Pnma", "property": "lattice thermal conductivity", "of": {"temperature_K": 600}, "method": {"name": "the phonons' Boltzmann equation with three-phonon, four-phonon and isotope scattering, and wave-like tunnelling between branches, on forces from r²SCAN", "program": "The DFT code, phono3py 4.13 and FourPhonon 1.3, with our own scripts for the force constants", "known_error": "In our tests near 300 K, some in PBEsol, crystals that were too anharmonic for this method or had imaginary modes came out at 0.3 to 4 times the measured value."}, "notes": ["The crystal is taken as perfectly ordered, and any mixing of its elements on one kind of site, as in a solid solution, would usually lower the conductivity, and greatly if their masses differ widely.", "Wavevectors q are in the reciprocal axes of the conventional cell.", "The vibrations are calculated without spin–orbit coupling, which can shift them with such heavy atoms.", "The remaining notes are on the crystal's structure and ground state.", "r²SCAN puts Cu's and Ag's filled d levels too high, so such a compound's gap is typically 0.6 to 1.1 eV too narrow, and can close."], "caution": "Some of these results are doubtful; see the notes after them.", "structure": {"cell": {"a": 9.235, "b": 4.4, "c": 7.181}, "sites": [["Tl", "4c", -0.0011, 0.25, 0.2279], ["Ag", "4c", 0.2349, 0.25, 0.5721], ["S", "4c", 0.3053, 0.25, 0.9105]], "relaxed_in": "r²SCAN", "starting_structure": "a calculated one from the Materials Project"}, "values": {"conductivity_W_per_m_K": null}, "ground_state": {"method": "r²SCAN", "program": "dft", "energy_above_hull_meV_per_atom": 13, "magnetic_order": "none"}, "notes_on_the_results": {"notes": ["The conductivity isn't settled, since in displacements as large as thermal motion's at 600 K the cubic forces are 45.8% of the harmonic ones, and we trust force constants of the lattice at rest only up to 30%. The fitted force constants give no imaginary phonon.", "Its phonons' widths are on average 30.5% of their frequencies, counting none as over 100%, where we trust this perturbation theory only up to 8%. Without four-phonon scattering, whose calculated rates are unsure once they are so high, the mean width would be 14.8%. The solution itself came to 0.26 W/(m K), as a mean over directions. That and the figures below may be far off, and count as no values. In our tests, crystals that were too anharmonic mostly came out at 0.4 to 0.9 times their measured conductivities, but CuI at 4 times. The force constants were fitted to the forces in 118 randomly displaced supercells, with Born charges found by perturbation theory with r²SCAN.", "By direction, the solution came to 0.16 W/(m K) along a, 0.33 along b and 0.29 along c.", "The heat capacity is 1.69 MJ/(m³ K). In displacements as large as classical thermal motion's, the cubic forces are 46% of the harmonic ones. The strongest bonds set that figure, which says little of a loosely held atom. Over all the modes, most of which carry little heat, the phonons' widths are on average 30.5% of their frequencies, and would be 14.8% without four-phonon scattering. Four-phonon collisions make 42% of the scattering of those that carry the heat.", "Half of the heat is carried by phonons below 26 cm⁻¹, and nine tenths below 235, in a spectrum that reaches 282 and whose widest gap runs from 160 to 201. Half is carried by free paths of over 0.53 nm, in modes that hold 3.6% of the heat capacity. Half is carried by phonons that are faster than 1.0 km/s, and half by those that live longer than 0.79 ps. These medians follow whichever modes still carry the heat, so more scattering can raise them. Those figures are of the mean over directions. In the worst one, half of the heat is carried by modes that hold 1.2% of the heat capacity, and the carriers' velocities have a median component that way of 0.68 km/s, and their lifetimes a median of 0.79 ps. In the best, those are 1.9%, 0.86 km/s and 0.79 ps.", "By frequency, in steps of 25 cm⁻¹ from zero, the shares of the heat are 50, 17, 4, 5, 4, 5, 0, 0, 2 and 9%, with 5% above 250. By branch, counted from the lowest at each wavevector, the first 6 carry 18, 19, 14, 3, 2 and 1%, and the other 30 together 44%.", "These are the 8 modes with the largest shares of the heat on this mesh of 637 wavevectors, each with its number of equivalent wavevectors, its frequency, speed and lifetime, and their joint share: branch 3 at q = (0, 1/13, 0), ×2, 18 cm⁻¹, 2.8 km/s, 3.7 ps, 2.7%; branch 2 at q = (0, 1/13, 0), ×2, 7 cm⁻¹, 1.2 km/s, 17 ps, 2.4%; branch 1 at q = (0, 0, 1/7), ×2, 8 cm⁻¹, 1.2 km/s, 14 ps, 2.1%; branch 3 at q = (0, 0, 1/7), ×2, 16 cm⁻¹, 2.3 km/s, 3.8 ps, 2.1%; branch 3 at q = (1/7, 1/13, 0), ×4, 19 cm⁻¹, 2.3 km/s, 2.3 ps, 1.9%; branch 1 at q = (0, 1/13, 0), ×2, 7 cm⁻¹, 1.1 km/s, 13 ps, 1.6%; branch 3 at q = (1/7, 0, 1/7), ×4, 20 cm⁻¹, 2.0 km/s, 2.1 ps, 1.4%; branch 3 at q = (1/7, 0, 0), ×2, 10 cm⁻¹, 1.9 km/s, 5.5 ps, 1.4%. The modes nearest Γ also stand for the longer waves that the mesh misses, so their shares, and those of the lowest frequencies, depend on the mesh. The four-phonon rates are sampled at random, so the lifetime and share of a mode that is scattered mostly that way can be far off.", "It would be 29% higher without four-phonon scattering, the same with one isotope of each element, and the same by relaxation times, which treat every collision as resisting the flow. Tunnelling between modes gives 66% of it, or 0.17 W/(m K), which is left out of the shares of the heat above. Our own correction for the longest sound waves, which phono3py's mesh samples poorly, gives 4% of the conductivity. In grains of 100 nm, whose walls scatter every phonon, it is 0.26 W/(m K), or 100% as much. That includes 0.17 W/(m K) of tunnelling, which was calculated again with the walls' scattering added to the modes' widths. Of the heat in those grains, tunnelling aside, half is carried below 28 cm⁻¹ and nine tenths below 236, and the lowest three branches carry 49%. With tunnelling, the conductivity within such a grain is 0.16 W/(m K) along a, 0.33 along b and 0.29 along c. Tunnelling isn't calculated again for the mean values without four-phonon scattering and with one isotope of each element, but is held at 0.17 W/(m K).", "By the fitted force constants, the lowest optical mode at Γ is 24 cm⁻¹, moving the atoms mostly along b, with 81% of its kinetic energy on Tl and 16% on Ag; and the lowest mode of the waves that double the cell, at q = (1/2, 0, 0), is 17 cm⁻¹, moving the atoms mostly along b, with 71% of its kinetic energy on Tl and 24% on Ag. Under 40 cm⁻¹ the fit can be off by tens of cm⁻¹, and can hide a weak instability. A mode can be low because its atoms are heavy, so these shares needn't show which atom is held most loosely.", "At 600 K its phonons are strongly damped. Heat then also shifts their frequencies, which is left out, and can change the value by a third or more.", "A separate calculation of its harmonic spectrum, by frozen waves, found no imaginary mode at its own wavevectors.", "The remaining notes are on the crystal's structure and ground state.", "The crystal's relaxation moved far from the starting structure."]}, "run_times": {"this_property": ["Drawing of randomly displaced supercells: 1 s on 4 vCPUs (AMD EPYC).", "r²SCAN single point, 94 runs: from 9 s (60 atoms, 4 k-points) to 24 s (60 atoms, 12 k-points) on 16 vCPUs (AMD EPYC), summing to 24 min.", "r²SCAN single point, 28 runs: from 19 s (36 atoms, 8 k-points) to 28 s (36 atoms, 2×2×2 k-mesh) on 4 vCPUs (AMD EPYC), summing to 11 min.", "r²SCAN DFPT permittivity and Born charges with their ground state (12 atoms, 144 k-points, further k-points of its own for the field's response): 75 s on 16 vCPUs (AMD EPYC).", "phono3py and FourPhonon, phonon Boltzmann transport with three-phonon scattering and randomly sampled four-phonon processes, after a fit of force constants to given forces (12 atoms, 637 three-phonon q-points): 3.0 min on 16 vCPUs (Intel Xeon).", "Together these used 8.1 vCPU-hours."]}}